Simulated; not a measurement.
{"formula": "Sr2Ir2InSn3", "space_group": "Cm", "property": "Mössbauer parameters", "of": {"nucleus": "193Ir"}, "method": {"name": "r²SCAN", "program": "dft", "known_error": "These runs use's own PAW data, which differ from the ground state's."}, "notes": ["Spin–orbit coupling is left out, which can move the gradients at and beside Ir, In and Sn. In our tests it moved some heavy elements' by next to nothing, and Bi's in Bi₂Se₃ by over half."], "structure": {"cell": {"a": 11.527, "b": 4.398, "c": 7.669, "beta": 90.37}, "sites": [["Sr", "2a", 0, 0, 0], ["Sr", "2a", 0.1208, 0, 0.5019], ["Ir", "2a", 0.2754, 0, 0.9976], ["Ir", "2a", 0.8438, 0, 0.509], ["In", "2a", 0.4073, 0, 0.3021], ["Sn", "2a", 0.4042, 0, 0.698], ["Sn", "2a", 0.7142, 0, 0.8052], ["Sn", "2a", 0.7203, 0, 0.2029]], "relaxed_in": "r²SCAN", "starting_structure": "a calculated one from the Open Quantum Materials Database"}, "values": {"sites": {"Ir1": {"isomer_shift_mm_per_s": -0.09, "quadrupole_splitting_mm_per_s": -1.76, "Vzz_1e21_V_per_m2": -11.3, "asymmetry": 0.18, "Vzz_axis": "along b"}, "Ir2": {"isomer_shift_mm_per_s": -0.05, "quadrupole_splitting_mm_per_s": -1.23, "Vzz_1e21_V_per_m2": -7.65, "asymmetry": 0.49, "Vzz_axis": "along b"}}, "mean_isomer_shift_mm_per_s": -0.07}, "ground_state": {"method": "r²SCAN", "program": "dft", "energy_above_hull_meV_per_atom": 0, "magnetic_order": "none"}, "notes_on_the_results": {"notes": ["The parameters are for atoms at rest. Velocities are for the γ ray of 73 keV. The splitting has the sign of eQVzz, for the ground level's tabulated quadrupole moment Q of +751 mb (Stone, IAEA, INDC(NDS)-0833, 2021). A site's number counts its element's sites in the structure's order.", "By Löwdin's projections in the DFT code, Ir1's d orbitals hold 8.22 electrons, and dxy + dx²−y² − (dxz + dyz)/2 − dz² is −0.01, with z along the axis of Vzz; Ir2's d orbitals hold 8.24 electrons, and dxy + dx²−y² − (dxz + dyz)/2 − dz² is −0.05, with z along the axis of Vzz. These counts move charge from anions to cations, so they compare only between sites with like neighbours, and to about 0.03 electron. A positive imbalance makes Vzz more positive, but uneven p orbitals, which aren't counted, often outweigh it.", "The isomer shift is against Ir metal, from the density at the nucleus by a straight line that is fitted to the measured shifts of 7 sites. So few sites make the known error itself unsure, and five of them are complex ions, which we calculated in salts of our own choice."]}, "run_times": {"this_property": ["r²SCAN single point with electric field gradients (8 atoms, 2,058 k-points): 74 s on 16 vCPUs (Intel Xeon).", "r²SCAN single point with electric field gradients on a coarser k-mesh as a check (8 atoms, 960 k-points): 1.9 min on 4 vCPUs (Intel Xeon).", "r²SCAN single point (8 atoms, 540 k-points): 25 s on 16 vCPUs (AMD EPYC).", "Together these used 34 vCPU-minutes."]}}